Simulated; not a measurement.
{"step": "Hf(CH3NCH2)(N(CH3)2)* → Hf(N(CH3)2)* + CH3NCH2*", "face": "HfN(100)", "about": "Part of a network of reactions for the thermal atomic layer deposition of HfN on itself. The slab was cut from the crystal at rev-vdW-DF2's lattice (a = 4.529 Å), and is 6.9 Å thick, with its lowest 50% of atoms held and Hf and N outermost. In rev-vdW-DF2 it had the lowest surface energy of 6 endings with the film's own formula, of 6 low-index faces that aren't polar, each in its smallest cell. In rev-vdW-DF2's tests of this slab with Cl, CO and an adatom, a finer k-mesh than the energies' moved an energy of adsorption by up to 0.02 eV (1.1%), a wider cell (where the site was the same) by 0.01 eV (0.6%), and more held layers by 0.07 eV (3.0%), where the percentages are of those energies' mean size. Its low work function can bring the program's warning of density in the vacuum, but 7.5 Å more vacuum moved the energies of NH₃, NH₂ and Br by at most 0.001 eV (0.1% of their binding). Vibrations are taken on a rigid slab, so by the reduced mass the stretch of a bond to one of its N, other than H's, can be a quarter or more too low.", "method": "Plane-wave PAW DFT in our DFT code. rev-vdW-DF2 made the structures and vibrations, from starts that learned potentials proposed, and r²SCAN+rVV10, optB88-vdW and RPBE are single points on those structures. optB88-vdW is close kin to rev-vdW-DF2, so their agreement shows little, and RPBE has no dispersion, so it binds large fragments too weakly. A star marks what is adsorbed. Each fragment is alone in its cell on a clean face, where a film that grows is crowded and rough. Energies are electronic, with no zero-point energy unless they say so. The slab is Hf40N40, with its lowest 40 atoms held, in a cell of 1.03 nm² by 25 Å, with a dipole correction. Its k-mesh is 2×2 shifted for structures and 3×3 for energies, which are extrapolated from a Gaussian smearing of 0.2 eV. Each energy had a search for lower electronic states. rev-vdW-DF2's also tested for a magnet, and the other methods have spin only where it found one. Wavenumbers are with the slab held still, so by the reduced mass the stretch of a bond to one of its atoms is too low, by up to about half where that atom is much the lighter. Reactants and products are each at their lowest found, and apart, from runs that aren't among those timed here. Atoms count as bonded within 1.22 times the sum of their covalent radii plus 0.1 Å, and hollows of different stacking aren't told apart.", "search": "The learned potential PET-MAD began 18 scans and 40 guesses with the bonds half made, and refined the lowest, which it also tried at 24 other places. Another learned potential climbed from 32 copies of the lowest tops. DFT tried 2 of the lowest paths, and a lower one may exist. Moves between sites and conformers are taken to be faster than the step. One calculator jumped between all these structures, which is the likely cause of any warning on its trajectory's energy.", "known_errors": ["Against 15 barriers of small molecules on Ru, Rh, Ir and NiAl, derived from measurements (three are those of functionals that match molecular beams, one of them RPBE), the mean absolute error was 0.41 eV (46% of the mean size) in rev-vdW-DF2, 0.50 (55%) in r²SCAN+rVV10, 0.35 (39%) in optB88-vdW and 0.16 (18%) in RPBE. On average rev-vdW-DF2 put the 7 from the gas 0.56 eV (77%) too low, the 5 splittings on the surface 0.29 eV (31%) too low and the 3 recombinations 0.28 eV (22%) too high. In rev-vdW-DF2, 29 differences between them of over 0.2 eV (0.87 on average) were 58% off, and 86% had the right sign. So rev-vdW-DF2 missed our pass mark (0.2 eV and 25%, with differences under 50% off and 85% right in sign). RPBE met it. Trends between faces are barely tested. No measured case had a halogen, a precursor or a large ligand, or was on Mo or a silicide.", "In all 26 whole reactions that were checked against tabulated enthalpies (of metal halides, carbonyls and RuO₄), all four methods put the way from the gaseous precursor to the film too far uphill, by a mean 1.6 to 1.9 eV a molecule (47% to 57% of the mean size). Their spread doesn't show this error, and how it's shared among the steps is unknown.", "A random 162 steps were searched again on PET-MAD alone, about three times as hard and from another seed. In rev-vdW-DF2 its top was over 0.1 eV lower (about 14% of a typical barrier) in 24, and that much higher in 11. Only 10 of the lower ones were converged saddles that lead to the products, and those were at most 0.5 eV lower.", "As a test of the program alone, VASP made r²SCAN+rVV10 single points on the same structures for 1099 steps of smaller fragments without spin. Its barriers differed from our DFT code's by a mean 0.004 eV (0.6% of their mean size), and by at most 0.03."], "outcome": "The top is a saddle that was converged on DFT's forces, with a negative curvature along its mode. DFT relaxations from its two sides gave the structures before and after it. Those could stop at 0.05 eV/Å, so either may be a shelf and no true minimum.", "top_above_the_reactants_eV": {"rev-vdW-DF2": 1.74, "r²SCAN+rVV10": 1.81, "optB88-vdW": 1.66, "RPBE": 2.12, "range": "0.46 eV, 25% of their mean size (0.15 eV without RPBE)"}, "reaction_energy_eV": {"rev-vdW-DF2": 1.39, "r²SCAN+rVV10": 1.28, "optB88-vdW": 1.3, "RPBE": 1.39, "range": "0.11 eV, 8% of their mean size (0.11 eV without RPBE)", "signs": "agree"}, "rates": {"about": "By transition-state theory, at kT/h over the highest in free energy of the top and the two sides, with no tunnelling, diffusion or count of equivalent paths. Where two fragments meet, a constant is per site, and is to be multiplied by both coverages. The adsorbate's atoms vibrate harmonically on a rigid slab, with imaginary modes and those under 50 cm⁻¹ raised to that, which understates the entropy of what is loosely bound.", "°C": [200, 300, 400], "forward": {"rev-vdW-DF2_zero_point_change_to_the_top_eV": -0.02, "rev-vdW-DF2_prefactor_over_the_top_at_300_°C_per_s": "1.9e+12", "log10_rate_constant_per_s": {"rev-vdW-DF2": [-6.1, -2.9, -0.6], "r²SCAN+rVV10": [-6.8, -3.5, -1.1], "optB88-vdW": [-5.2, -2.2, 0.0], "RPBE": [-10.2, -6.2, -3.5], "range": [5.0, 4.0, 3.5], "range_without_RPBE": [1.6, 1.3, 1.1]}}, "backward": {"rev-vdW-DF2_zero_point_change_to_the_top_eV": 0.01, "rev-vdW-DF2_prefactor_over_the_top_at_300_°C_per_s": "9.0e+11", "log10_rate_constant_per_s": {"rev-vdW-DF2": [8.2, 8.8, 9.3], "r²SCAN+rVV10": [6.3, 7.3, 7.9], "optB88-vdW": [8.0, 8.7, 9.2], "RPBE": [4.1, 5.4, 6.4], "range": [4.1, 3.4, 2.9], "range_without_RPBE": [1.9, 1.5, 1.4]}}}, "in_rev-vdW-DF2": {"apart": {"Hf(CH3NCH2)(N(CH3)2)*": "Hf to 4 Hf and 1 N; C to 1 Hf; N to 1 Hf", "Hf(N(CH3)2)*": "Hf to 4 Hf and 1 N; N to 1 Hf", "CH3NCH2*": "C to 1 Hf; N to 1 Hf"}, "along_the_path": {"before": {"eV_against_the_top_on_the_structures_mesh": -0.76, "parting_Hf1–N5_Å": 2.13, "bonded": "Hf to 4 Hf and 1 N; C to 1 Hf; N to 1 Hf (×2)"}, "top": {"eV_against_the_top_on_the_structures_mesh": 0.0, "parting_Hf1–N5_Å": 3.47, "bonded": "Hf to 4 Hf and 1 N; C to 1 Hf; N to 2 Hf; N to 1 Hf"}, "after": {"eV_against_the_top_on_the_structures_mesh": -0.04, "parting_Hf1–N5_Å": 3.73, "bonded": "Hf to 4 Hf and 1 N; C to 1 Hf; N to 2 Hf; N to 1 Hf"}}, "at_the_top": {"bonds_to_the_slab_Å": {"Hf1–N(s)": [2.11], "Hf1–Hf(s)": [3.01, 3.05, 3.12, 3.15], "C2–Hf(s)": [2.34], "N5–Hf(s)": [2.18, 2.64], "N14–Hf(s)": [2.31]}, "own_bonds_Å": {"C2–N5": 1.45, "N5–C6": 1.45, "Hf1–N14": 2.2, "C10–N14": 1.47, "N14–C15": 1.47}, "bader_charge_e": -0.97, "bader_charges_e": {"Hf1": 0.76, "C2": -0.07, "N5": -1.13, "C6": 0.34, "C10": 0.28, "N14": -1.22, "C15": 0.3}, "work_function_eV": {"clean": 2.87, "with_it": 2.86}, "d_band_centre_of_the_bonded_atoms_when_clean_eV": 1.44, "largest_move_of_a_slab_atom_Å": 0.29, "wavenumbers_cm-1": "45 68 73 94 116 123 142 144 183 221 226 230 242 250 254 354 358 402 469 495 531 862 872 965 1018 1044 1056 1056 1093 1106 1135 1192 1197 1363 1366 1388 1391 1398 1409 1419 1427 1439 1451 2764 2828 2830 2834 2865 2884 2890 2905 2948 2961 3020", "structure_Å": "Hf1 0.00 0.00 2.07; C2 -3.65 -2.40 2.32; H3 -3.94 -2.92 3.25; H4 -3.87 -1.32 2.43; N5 -2.26 -2.63 1.97; C6 -1.71 -3.75 2.71; H7 -1.60 -3.51 3.79; H8 -2.36 -4.66 2.64; H9 -0.71 -4.03 2.35; C10 2.92 -0.18 2.95; H11 2.81 0.85 2.58; H12 2.80 -0.18 4.06; H13 3.95 -0.53 2.74; N14 1.92 -1.06 2.31; C15 1.98 -2.38 2.95; H16 1.83 -2.32 4.05; H17 1.20 -3.04 2.53; H18 2.97 -2.85 2.79; Hf(s) -2.13 0.92 -0.06; Hf(s) -1.18 -2.15 0.14; Hf(s) 1.94 -1.13 0.00; Hf(s) 0.95 1.94 -0.03; N(s) -0.10 -0.13 -0.03; Hf(s) -4.09 -3.13 0.14"}}, "doubts": ["Some of these results are doubtful; see the notes after them."], "notes_on_the_results": {"doubts": ["On a rigid slab the saddle has no imaginary mode, so its lowest one is left out of the rates."]}, "run_times": ["a search for a fragment's poses with the learned potential PET-MAD (98 atoms): 578 s on 16 vCPUs (Intel Xeon).", "a search for a step's saddles with the learned potential PET-MAD (98 atoms): 2,535 s on 16 vCPUs (Intel Xeon).", "rev-vdW-DF2 search for a saddle and its ends in our DFT code, with the learned potential PET-MAD choosing the steps (98 atoms): 1,440 s on 16 vCPUs (Intel Xeon).", "rev-vdW-DF2 relaxation of a slab in our DFT code (80 atoms): 41 s on 16 vCPUs (AMD EPYC).", "rev-vdW-DF2 single point on a slab in our DFT code, with a search for lower electronic states, 3 runs (80 to 98 atoms): 50 to 641 s each on 16 vCPUs (AMD EPYC, Intel Xeon).", "r²SCAN+rVV10 single point on a slab in our DFT code, with a search for lower electronic states, 2 runs (80 to 98 atoms): 185 to 570 s each on 16 vCPUs (AMD EPYC, Intel Xeon).", "optB88-vdW single point on a slab in our DFT code, with a search for lower electronic states, 2 runs (80 to 98 atoms): 68 to 160 s each on 16 vCPUs (AMD EPYC, Intel Xeon).", "RPBE single point on a slab in our DFT code, with a search for lower electronic states, 2 runs (80 to 98 atoms): 60 to 90 s each on 16 vCPUs (AMD EPYC).", "searches for saddles and their ends with a learned potential, and not DFT (98 atoms): 12 s on one shared H100.", "rev-vdW-DF2 force constants of an adsorbate by finite differences in our DFT code, 3 runs (98 atoms): 555 to 1,322 s each on 16 vCPUs (AMD EPYC, Intel Xeon)."]}